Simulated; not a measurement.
{"formula": "Rh2CuZn3", "space_group": "Cmmm", "property": "relaxed structure and formation energy", "method": {"name": "r²SCAN", "program": "dft", "known_error": "On alloys and other crystals with few anions or none in our tests, it missed measured formation enthalpies by 0.05 eV per atom and volumes by 1.5% on average. Its competing phases and elements may have used one too. Put on one zero, their energies agreed within 0.13 meV per atom in nine of ten, but about one magnetic run in fifty ended in another state."}, "notes": ["A learned potential took the relaxation's first steps, and DFT finished it. No distortion of lower symmetry was looked for, except any that an order of spins or orbitals brings, so the crystal may be unstable against one.", "The hull is built from a list of measured and predicted phases of these elements, in the same method. Most of those were relaxed by a learned potential and then loosely by DFT, which in a few left the potential's cell as it was.", "In our tests the cohesive energies of 22 transition metals missed by 0.4 eV per atom on average, and a compound carries its elements' errors in proportion.", "The states at the Fermi level are averaged over about 0.1 eV.", "A label such as Zn1 counts that element's sites, in the structure's order.", "The formation energy is relative to fcc Rh, fcc Cu and hcp Zn.", "Our list of phases has no other structure of this formula, so none was compared."], "values": {"formation_energy_eV_per_atom": -0.398, "energy_above_hull_meV_per_atom": 0, "cohesive_energy_eV_per_atom": 3.6, "band_gap_eV": 0.0, "states_at_fermi_level_per_eV_per_atom": 0.17, "unenhanced_sommerfeld_coefficient_mJ_per_K2_per_mol_of_atoms": 0.39, "density_g_per_cm3": 9.86, "volume_Å3_per_atom": 13.06, "magnetic_order": "none", "dimensions_of_bonding": 3, "is_polar": false, "nearest_neighbours_Å": {"Rh–Zn": 2.51, "Cu–Zn": 2.57}, "neighbours": {"Rh": "8 Zn (2 at 2.51, 4 at 2.57 and 2 at 2.62 Å), 2 Cu at 2.85 Å and 4 Rh (2 at 3.02 and 2 at 3.10 Å)", "Cu": "8 Zn (4 at 2.57 and 4 at 2.60 Å) and 4 Rh at 2.85 Å", "Zn1": "4 Rh at 2.51 Å, 4 Cu at 2.57 Å and 4 Zn at 2.92 Å", "Zn2": "6 Rh (4 at 2.57 and 2 at 2.62 Å), 2 Cu at 2.60 Å and 4 Zn (2 at 2.86 and 2 at 2.92 Å)"}, "shortest_distances_of_other_pairs_Å": {"Cu–Cu": 3.1}, "lowest_mixture_of_other_formulas": [{"formula": "Rh3CuZn4", "space_group": "I4/mmm", "share_of_atoms": 0.667, "formation_energy_eV_per_atom": -0.413, "structure_is_from": "Alexandria"}, {"formula": "RhCuZn2", "space_group": "P4/mmm", "share_of_atoms": 0.333, "formation_energy_eV_per_atom": -0.36, "structure_is_from": "OQMD"}], "energy_above_that_mixture_meV_per_atom": -2}, "structure": {"cell": {"a": 4.093, "b": 12.336, "c": 3.104}, "sites": [["Rh", "4i", 0, 0.3398, 0], ["Cu", "2a", 0, 0, 0], ["Zn", "2c", 0.5, 0, 0.5], ["Zn", "4j", 0, 0.169, 0.5]], "relaxed_in": "r²SCAN", "before_relaxation": {"source": "a calculated one from the Alexandria database", "space_group": "Cmmm", "cell": {"a": 4.137, "b": 12.511, "c": 3.166}, "sites": [["Rh", "4i", 0, 0.3402, 0], ["Cu", "2a", 0, 0, 0], ["Zn", "2c", 0.5, 0, 0.5], ["Zn", "4j", 0, 0.1696, 0.5]]}}, "notes_on_the_results": {"notes": ["The relaxed crystal is itself among the listed phases, one from Alexandria.", "No lower state came from starting with parallel spins."]}, "run_times": {"relaxation_and_ground_state": ["The learned potential PET-MAD, first guess at the structure, which DFT may not use (6 atoms): 10 s on 4 vCPUs (Intel Xeon).", "r²SCAN single point, 5 runs (6 atoms): from 7 s (384 k-points, light settings) to 11 s (384 k-points, spin-polarised, light settings) on 4 vCPUs (Intel Xeon), summing to 46 s.", "r²SCAN relaxation (6 atoms, 432 k-points, 5 steps): 9 s on 4 vCPUs (Intel Xeon 6975P-C).", "r²SCAN single point with band energies (6 atoms, 560 k-points, bands at 412 k-points): 10 s on 4 vCPUs (Intel Xeon 6975P-C).", "Together these used 5.0 vCPU-minutes."]}}